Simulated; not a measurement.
{"material": "ScRh on SiGe(110)", "family": "metallic compounds on silicon and germanium", "design": {"semiconductor": "SiGe", "face": "(110)", "contact": "ScRh"}, "name": "ScRh on SiGe(110)", "semiconductor": "SiGe", "semiconductor_face": "(110)", "contact": "ScRh", "contact_structure": "relaxed from COD 2310892", "contact_space_group": "Pm-3m", "spin": "none, so any magnetic order is left out", "terminating_element": null, "segregated_element": null, "method": "Periodic cells of alternating semiconductor and contact, each with two interfaces and its own orientation of the contact, which takes the strain. The learned potential PET-MAD chose each cell's endings and arrangement. Our DFT code then relaxed all but the semiconductor's middle in r²SCAN (PAW, 480 eV). A barrier joins r²SCAN's Fermi level to the bulk's HSE06 band edges through the electrostatic potential in that middle, with spin–orbit coupling in the valence edge. It and the interface energy are means of the cell's two interfaces. The interface energy is against the bulk semiconductor and the strained contact, whose strain energy is the learned potential's, at the chemical potentials given, and against the pure element for any added atoms. A relaxation has settled once its forces are under 0.12 eV/Å and the next step promises under 0.03 eV, or once they are under 0.35 eV/Å and two steps have gained under 0.03 eV.", "check_against_measurements": {"summary": "This method failed its comparison with measurements on such contacts. Against published barriers of 12 compound contacts on Si and Ge, half of them sputtered nitrides and most with one reading, it was 0.30 eV off (root mean square). The difference between two contacts was 0.36 eV off, which is worse than the 0.26 eV of predicting none, and had the right sign in only 7 of 18 pairs that differ by 0.2 eV or more. Three of the nitrides, including the worst miss, had an amorphous layer at the interface, which the calculation lacks, but it fails without them too. SiGe and interface energies are unchecked. So these values are this method's, and aren't known to be a real contact's.", "properties": {}}, "notes": ["every interface is clean and at 0 K; the search lets the outer 3 to 4 Å of each crystal mix, which for a reactive metal can take up most or all of the contact, as that may be only 11 Å thick", "the search is short and can miss the lowest arrangement, and the barriers have no image lowering or band bending", "the k-mesh is shifted to leave out the zone's centre, so states at a band's very edge aren't sampled; a negative barrier means that the Fermi level lies in the band, and its size is rough", "VASP supplied the band edges' small steps from the k-mesh to the true extrema, and the spin–orbit shift", "SiGe is an ordered crystal, which stands for the alloy with equal parts"], "caution": "Some of these results are doubtful; see the notes after them.", "electron_barrier_eV": 0.57, "hole_barrier_eV": 0.46, "hse06_band_gap_eV": 1.03, "interface_energy_J_per_m2": 0.35, "values_are": "means over the cells", "cells_without_a_result": 0, "barrier_standard_error_eV": 0.08, "barrier_standard_error_is": "from the 0.14 eV by which such a contact's cells usually scatter", "chemical_potentials_against_the_elements_eV": {"Si": 0.01, "Ge": 0.01, "Sc": -1.09, "Rh": -1.09}, "cells": [{"contact_face": "(110)", "contact_strains_percent": [-0.3, -0.3], "area_angstrom2": 43.5, "formula": "Ge25Rh16Sc18Si26", "electron_barrier_eV": 0.72, "hole_barrier_eV": 0.31, "interface_energy_J_per_m2": 0.34, "k_mesh": [6, 4, 1], "largest_force_eV_per_angstrom": 0.044, "relaxation_settled": true, "thickest_mixed_layer_angstrom": 2.7, "contact_atoms": 34, "contact_atoms_over_3.6_angstrom_from_the_semiconductors": 14, "structure_from_the_learned_potential": {"lattice_angstrom": [[0.0, 5.545, 0.0], [-7.841, 0.0, 0.0], [0.806, -1.646, 37.88]], "species": ["Sc", "Sc", "Sc", "Rh", "Rh", "Rh", "Rh", "Si", "Rh", "Sc", "Sc", "Sc", "Si", "Ge", "Si", "Ge", "Ge", "Si", "Ge", "Si", "Si", "Si", "Ge", "Ge", "Si", "Si", "Ge", "Ge", "Si", "Si", "Ge", "Ge", "Si", "Si", "Ge", "Ge", "Si", "Si", "Ge", "Ge", "Si", "Si", "Ge", "Ge", "Si", "Si", "Ge", "Ge", "Si", "Si", "Ge", "Ge", "Si", "Ge", "Ge", "Si", "Ge", "Si", "Si", "Sc", "Ge", "Rh", "Sc", "Sc", "Ge", "Rh", "Si", "Sc", "Rh", "Rh", "Rh", "Sc", "Sc", "Sc", "Sc", "Sc", "Rh", "Rh", "Rh", "Sc", "Sc", "Sc", "Rh", "Rh", "Rh"], "cartesian_positions_angstrom": [[-4.272, 2.548, -16.362], [-1.598, 4.455, -16.355], [-6.856, 0.721, -16.335], [-6.852, 3.496, -16.31], [-4.219, 5.318, -16.247], [-1.659, 1.682, -16.243], [-0.403, 5.32, -14.165], [-2.924, 3.464, -14.17], [-5.467, 1.7, -14.144], [-0.244, 2.469, -13.967], [-5.619, 4.526, -13.954], [-2.924, 0.706, -13.802], [-5.806, 2.594, -11.941], [-0.003, 4.268, -11.878], [-1.99, 2.755, -11.792], [-3.918, 4.214, -11.722], [-5.878, 1.397, -9.84], [-7.827, 5.536, -9.845], [-1.949, 1.374, -9.808], [-3.92, 5.568, -9.767], [-5.88, 2.776, -7.868], [-1.952, 2.773, -7.85], [-7.835, 4.164, -7.864], [-3.914, 4.156, -7.832], [-3.92, 0.003, -5.878], [0.003, -0.001, -5.891], [-5.88, 1.391, -5.895], [-1.955, 1.387, -5.885], [-1.96, 2.772, -3.921], [-5.881, 2.772, -3.921], [-3.921, 4.158, -3.921], [0.0, 4.158, -3.921], [0.0, 0.0, -1.96], [-3.921, 0.0, -1.96], [-1.96, 1.386, -1.96], [-5.881, 1.386, -1.96], [-5.881, 2.772, 0.0], [-1.96, 2.772, 0.0], [0.0, 4.158, 0.0], [-3.921, 4.158, 0.0], [-3.921, 0.0, 1.96], [0.0, 0.0, 1.96], [-5.881, 1.386, 1.96], [-1.96, 1.386, 1.96], [-1.96, 2.772, 3.921], [-5.881, 2.772, 3.921], [-3.921, 4.158, 3.921], [0.0, 4.158, 3.921], [0.036, 0.014, 5.871], [-3.972, 0.011, 5.879], [-1.968, 1.328, 5.828], [-5.886, 1.447, 5.945], [-1.964, 2.82, 7.66], [-3.931, 4.158, 7.814], [-7.845, 4.216, 7.836], [-5.846, 2.68, 8.053], [-2.232, 1.763, 9.74], [-3.517, 5.219, 9.944], [-0.534, 5.406, 9.97], [-7.619, 2.685, 10.26], [-5.634, 0.912, 10.297], [-2.017, 3.922, 11.314], [-3.335, 1.318, 12.325], [-6.968, 4.984, 12.374], [-4.288, 4.06, 12.384], [-6.137, 2.194, 12.506], [-0.695, 2.628, 12.933], [-2.146, 4.611, 14.435], [-4.776, 0.064, 14.583], [-2.1, 1.824, 14.753], [-7.39, 3.756, 14.795], [-4.77, 2.8, 14.806], [-7.35, 0.982, 14.871], [-0.859, 2.811, 17.038], [-6.03, 4.648, 17.04], [-3.433, 0.883, 16.969], [-0.839, -0.01, 17.015], [-6.051, 1.872, 17.047], [-3.428, 3.704, 16.975], [-7.368, 0.926, 19.301], [-4.727, 2.776, 19.291], [-2.134, 4.629, 19.297], [-7.352, 3.703, 19.266], [-4.744, 0.004, 19.26], [-2.136, 1.849, 19.273]]}, "structure_relaxed_in_r2scan": {"lattice_angstrom": [[0.0, 5.545, 0.0], [-7.841, 0.0, 0.0], [0.815, -1.704, 37.967]], "species": ["Sc", "Sc", "Sc", "Rh", "Rh", "Rh", "Rh", "Si", "Rh", "Sc", "Sc", "Sc", "Si", "Ge", "Si", "Ge", "Ge", "Si", "Ge", "Si", "Si", "Si", "Ge", "Ge", "Si", "Si", "Ge", "Ge", "Si", "Si", "Ge", "Ge", "Si", "Si", "Ge", "Ge", "Si", "Si", "Ge", "Ge", "Si", "Si", "Ge", "Ge", "Si", "Si", "Ge", "Ge", "Si", "Si", "Ge", "Ge", "Si", "Ge", "Ge", "Si", "Ge", "Si", "Si", "Sc", "Ge", "Rh", "Sc", "Sc", "Ge", "Rh", "Si", "Sc", "Rh", "Rh", "Rh", "Sc", "Sc", "Sc", "Sc", "Sc", "Rh", "Rh", "Rh", "Sc", "Sc", "Sc", "Rh", "Rh", "Rh"], "cartesian_positions_angstrom": [[-4.271, 2.55, -16.357], [-1.591, 4.442, -16.35], [-6.856, 0.716, -16.32], [-6.85, 3.486, -16.311], [-4.21, 5.309, -16.242], [-1.659, 1.68, -16.245], [-0.411, 5.335, -14.138], [-2.928, 3.477, -14.178], [-5.456, 1.666, -14.116], [-0.26, 2.455, -13.948], [-5.614, 4.532, -13.937], [-2.932, 0.713, -13.769], [-5.821, 2.609, -11.932], [0.0, 4.256, -11.864], [-1.982, 2.749, -11.768], [-3.912, 4.196, -11.716], [-5.886, 1.406, -9.838], [-7.827, 5.529, -9.828], [-1.943, 1.37, -9.8], [-3.926, 5.571, -9.765], [-5.883, 2.774, -7.861], [-1.954, 2.77, -7.848], [-7.837, 4.159, -7.854], [-3.92, 4.155, -7.835], [-3.919, -0.001, -5.878], [0.001, -0.0, -5.888], [-5.88, 1.388, -5.892], [-1.958, 1.389, -5.882], [-1.96, 2.772, -3.921], [-5.881, 2.772, -3.921], [-3.921, 4.158, -3.921], [0.0, 4.158, -3.921], [0.0, 0.0, -1.96], [-3.921, 0.0, -1.96], [-1.96, 1.386, -1.96], [-5.881, 1.386, -1.96], [-5.881, 2.772, 0.0], [-1.96, 2.772, 0.0], [0.0, 4.158, 0.0], [-3.921, 4.158, 0.0], [-3.921, 0.0, 1.96], [0.0, 0.0, 1.96], [-5.881, 1.386, 1.96], [-1.96, 1.386, 1.96], [-1.96, 2.772, 3.921], [-5.881, 2.772, 3.921], [-3.921, 4.158, 3.921], [0.0, 4.158, 3.921], [0.04, 0.037, 5.862], [-3.959, 0.04, 5.857], [-1.959, 1.34, 5.817], [-5.884, 1.476, 5.939], [-1.959, 2.829, 7.635], [-3.922, 4.197, 7.787], [-7.864, 4.238, 7.829], [-5.851, 2.747, 8.008], [-2.115, 1.815, 9.762], [-3.328, 5.222, 9.897], [-0.636, 5.299, 9.98], [-7.331, 2.602, 10.305], [-5.558, 0.478, 10.621], [-2.029, 3.843, 11.364], [-3.315, 1.305, 12.344], [-7.165, 4.912, 12.492], [-4.436, 4.086, 12.344], [-6.175, 2.073, 12.641], [-0.712, 2.527, 12.981], [-2.174, 4.548, 14.469], [-4.789, -0.007, 14.678], [-2.146, 1.776, 14.785], [-7.412, 3.699, 14.876], [-4.77, 2.756, 14.845], [-7.372, 0.931, 14.959], [-0.869, 2.754, 17.103], [-6.028, 4.584, 17.11], [-3.435, 0.819, 17.03], [-0.834, -0.064, 17.085], [-6.048, 1.811, 17.115], [-3.428, 3.627, 17.039], [-7.358, 0.868, 19.378], [-4.722, 2.713, 19.369], [-2.13, 4.567, 19.372], [-7.349, 3.647, 19.359], [-4.729, -0.066, 19.351], [-2.125, 1.786, 19.348]]}}, {"contact_face": "(111)", "contact_strains_percent": [-0.3, -2.3], "area_angstrom2": 87.0, "formula": "Ge55Rh31Sc34Si55", "electron_barrier_eV": 0.48, "hole_barrier_eV": 0.55, "interface_energy_J_per_m2": 0.39, "rough_electron_barriers_at_the_semiconductors_upper_and_lower_faces_from_the_field_in_its_middle_eV": [0.41, 0.55], "k_mesh": [4, 2, 1], "largest_force_eV_per_angstrom": 0.098, "relaxation_settled": true, "thickest_mixed_layer_angstrom": 2.7, "contact_atoms": 65, "contact_atoms_over_3.6_angstrom_from_the_semiconductors": 29, "structure_from_the_learned_potential": {"lattice_angstrom": [[-7.841, 0.0, 0.0], [-3.921, -11.089, 0.0], [-1.554, -1.597, 38.817]], "species": ["Rh", "Rh", "Rh", "Rh", "Rh", "Sc", "Sc", "Sc", "Sc", "Sc", "Rh", "Rh", "Rh", "Rh", "Si", "Ge", "Ge", "Sc", "Sc", "Sc", "Si", "Sc", "Ge", "Si", "Si", "Ge", "Rh", "Si", "Ge", "Ge", "Si", "Ge", "Si", "Ge", "Si", "Ge", "Si", "Si", "Si", "Si", "Ge", "Ge", "Ge", "Si", "Si", "Si", "Si", "Ge", "Ge", "Ge", "Ge", "Si", "Si", "Si", "Si", "Ge", "Ge", "Ge", "Ge", "Si", "Si", "Si", "Si", "Ge", "Ge", "Ge", "Ge", "Si", "Si", "Si", "Si", "Ge", "Ge", "Ge", "Ge", "Si", "Si", "Si", "Si", "Ge", "Ge", "Ge", "Ge", "Si", "Si", "Si", "Si", "Ge", "Ge", "Ge", "Ge", "Si", "Si", "Si", "Si", "Ge", "Ge", "Ge", "Ge", "Ge", "Ge", "Ge", "Ge", "Si", "Si", "Si", "Si", "Si", "Si", "Si", "Ge", "Ge", "Si", "Ge", "Ge", "Si", "Ge", "Ge", "Si", "Ge", "Si", "Ge", "Si", "Sc", "Rh", "Si", "Rh", "Ge", "Ge", "Si", "Sc", "Sc", "Sc", "Sc", "Si", "Rh", "Ge", "Rh", "Rh", "Rh", "Sc", "Sc", "Sc", "Sc", "Sc", "Rh", "Rh", "Rh", "Rh", "Rh", "Sc", "Sc", "Sc", "Sc", "Sc", "Rh", "Rh", "Rh", "Rh", "Rh", "Sc", "Sc", "Sc", "Sc", "Sc", "Rh", "Rh", "Rh", "Rh", "Rh", "Sc", "Sc", "Sc", "Sc", "Sc"], "cartesian_positions_angstrom": [[-9.741, -9.734, -15.892], [-5.841, -7.508, -15.83], [-1.952, -0.889, -15.755], [-5.862, -3.041, -15.605], [-1.957, -5.319, -15.607], [-7.062, -9.708, -14.909], [-7.174, -5.32, -14.843], [-3.306, -7.554, -14.698], [-7.228, -0.8, -14.664], [-3.255, -3.117, -14.456], [-8.505, -7.632, -13.951], [-4.614, -0.673, -13.91], [-4.652, -5.414, -13.867], [-8.445, -3.111, -13.864], [-9.808, -9.78, -13.551], [-6.074, -7.524, -13.292], [-2.023, -0.542, -13.239], [-6.047, -3.301, -12.738], [-9.342, -5.442, -12.575], [-4.422, -9.575, -12.124], [-9.901, -8.056, -11.911], [-7.614, -9.574, -11.883], [-7.654, -1.283, -11.822], [-1.789, -2.774, -11.777], [-3.958, -1.568, -11.795], [-4.103, -6.663, -11.74], [-3.811, -3.965, -11.506], [-7.8, -5.643, -10.121], [-5.925, -4.079, -9.896], [-9.801, -9.625, -9.863], [-3.944, -0.158, -9.809], [-5.897, -9.726, -9.782], [-7.824, -0.009, -9.77], [-1.879, -4.22, -9.693], [-4.002, -5.499, -9.626], [-7.815, -6.87, -7.981], [-5.897, -2.824, -7.869], [-5.916, -8.339, -7.85], [-9.749, -8.291, -7.867], [-1.939, -2.751, -7.83], [-7.806, -1.389, -7.804], [-3.952, -1.44, -7.802], [-3.921, -7.002, -7.783], [-7.839, -5.571, -5.928], [-3.918, -5.544, -5.874], [-3.923, -0.001, -5.88], [0.004, 0.024, -5.874], [-9.787, -9.686, -5.898], [-5.89, -9.698, -5.877], [-5.89, -4.171, -5.882], [-1.946, -4.161, -5.881], [-5.881, -2.772, -3.921], [-1.96, -2.772, -3.921], [-5.881, -8.317, -3.921], [-9.802, -8.317, -3.921], [-7.841, -6.931, -3.921], [-3.921, -6.931, -3.921], [-3.921, -1.386, -3.921], [-7.841, -1.386, -3.921], [-3.921, 0.0, -1.96], [0.0, 0.0, -1.96], [-3.921, -5.545, -1.96], [-7.841, -5.545, -1.96], [-5.881, -4.158, -1.96], [-1.96, -4.158, -1.96], [-5.881, -9.703, -1.96], [-9.802, -9.703, -1.96], [-5.881, -8.317, 0.0], [-9.802, -8.317, 0.0], [-1.96, -2.772, 0.0], [-5.881, -2.772, 0.0], [-3.921, -1.386, 0.0], [-7.841, -1.386, 0.0], [-3.921, -6.931, 0.0], [-7.841, -6.931, 0.0], [-3.921, -5.545, 1.96], [-7.841, -5.545, 1.96], [0.0, 0.0, 1.96], [-3.921, 0.0, 1.96], [-5.881, -9.703, 1.96], [-9.802, -9.703, 1.96], [-1.96, -4.158, 1.96], [-5.881, -4.158, 1.96], [-1.96, -2.772, 3.921], [-5.881, -2.772, 3.921], [-9.802, -8.317, 3.921], [-5.881, -8.317, 3.921], [-3.921, -6.931, 3.921], [-7.841, -6.931, 3.921], [-7.841, -1.386, 3.921], [-3.921, -1.386, 3.921], [0.002, -0.0, 5.875], [-3.929, -0.013, 5.883], [-7.851, -5.537, 5.882], [-3.922, -5.534, 5.868], [-1.964, -4.149, 5.903], [-5.886, -4.158, 5.894], [-9.798, -9.696, 5.902], [-5.886, -9.716, 5.872], [-3.919, -6.937, 7.804], [-7.859, -1.403, 7.821], [-3.927, -1.401, 7.844], [-7.835, -6.919, 7.843], [-5.889, -8.308, 7.814], [-9.798, -8.309, 7.881], [-5.896, -2.791, 7.88], [-1.965, -2.788, 7.9], [-3.942, 0.042, 9.756], [-3.889, -5.528, 9.741], [-0.068, -0.028, 9.763], [-5.904, -9.659, 9.776], [-9.875, -9.746, 9.811], [-7.844, -5.568, 9.843], [-5.858, -4.144, 9.885], [-1.943, -4.143, 9.904], [-8.046, -7.085, 11.635], [-3.862, -1.344, 11.667], [-3.835, -6.894, 11.683], [-5.916, -8.241, 11.762], [-7.616, -1.057, 11.866], [-5.889, -2.734, 11.907], [-9.878, -8.696, 12.074], [-1.942, -3.298, 12.201], [-6.053, -5.366, 12.732], [-1.839, -1.212, 13.267], [-3.431, -4.892, 13.334], [-7.715, -3.305, 13.486], [-8.857, -5.601, 13.525], [-5.549, -9.806, 13.558], [-7.804, -10.96, 13.597], [-7.85, -8.406, 14.155], [-4.083, -2.488, 14.308], [-7.16, -0.099, 14.382], [-3.348, -7.293, 14.53], [-7.132, -4.808, 15.254], [-4.718, -4.855, 15.418], [-1.04, -2.208, 15.456], [-4.936, -0.221, 15.68], [-4.682, -9.058, 15.711], [-8.632, -6.724, 15.799], [-2.365, -0.002, 16.217], [-2.172, -4.642, 16.401], [-5.996, -6.975, 16.545], [-6.206, -2.479, 16.542], [-9.954, -9.123, 16.646], [-3.519, -2.468, 17.27], [-7.483, -0.272, 17.357], [-3.418, -6.88, 17.45], [-7.418, -9.061, 17.511], [-7.34, -4.708, 17.606], [-4.735, -4.68, 18.383], [-8.787, -2.437, 18.345], [-4.781, -0.284, 18.402], [-4.791, -9.135, 18.438], [-8.696, -6.869, 18.498], [-6.128, -2.487, 19.319], [-2.203, -0.255, 19.278], [-10.027, -9.109, 19.358], [-6.059, -6.882, 19.379], [-2.164, -4.655, 19.315], [-3.494, -6.871, 20.303], [-7.4, -4.662, 20.36], [-3.491, -2.484, 20.231], [-7.411, -0.27, 20.187], [-7.388, -9.105, 20.254], [-4.783, -4.676, 21.264], [-8.731, -2.455, 21.219], [-4.782, -0.252, 21.167], [-4.804, -9.122, 21.247], [-8.707, -6.871, 21.241], [-10.057, -9.092, 22.092], [-6.049, -6.848, 22.202], [-2.207, -4.674, 22.183], [-6.1, -2.505, 22.143], [-2.155, -0.263, 22.085]]}, "structure_relaxed_in_r2scan": {"lattice_angstrom": [[-7.841, 0.0, 0.0], [-3.921, -11.089, 0.0], [-1.57, -1.598, 38.845]], "species": ["Rh", "Rh", "Rh", "Rh", "Rh", "Sc", "Sc", "Sc", "Sc", "Sc", "Rh", "Rh", "Rh", "Rh", "Si", "Ge", "Ge", "Sc", "Sc", "Sc", "Si", "Sc", "Ge", "Si", "Si", "Ge", "Rh", "Si", "Ge", "Ge", "Si", "Ge", "Si", "Ge", "Si", "Ge", "Si", "Si", "Si", "Si", "Ge", "Ge", "Ge", "Si", "Si", "Si", "Si", "Ge", "Ge", "Ge", "Ge", "Si", "Si", "Si", "Si", "Ge", "Ge", "Ge", "Ge", "Si", "Si", "Si", "Si", "Ge", "Ge", "Ge", "Ge", "Si", "Si", "Si", "Si", "Ge", "Ge", "Ge", "Ge", "Si", "Si", "Si", "Si", "Ge", "Ge", "Ge", "Ge", "Si", "Si", "Si", "Si", "Ge", "Ge", "Ge", "Ge", "Si", "Si", "Si", "Si", "Ge", "Ge", "Ge", "Ge", "Ge", "Ge", "Ge", "Ge", "Si", "Si", "Si", "Si", "Si", "Si", "Si", "Ge", "Ge", "Si", "Ge", "Ge", "Si", "Ge", "Ge", "Si", "Ge", "Si", "Ge", "Si", "Sc", "Rh", "Si", "Rh", "Ge", "Ge", "Si", "Sc", "Sc", "Sc", "Sc", "Si", "Rh", "Ge", "Rh", "Rh", "Rh", "Sc", "Sc", "Sc", "Sc", "Sc", "Rh", "Rh", "Rh", "Rh", "Rh", "Sc", "Sc", "Sc", "Sc", "Sc", "Rh", "Rh", "Rh", "Rh", "Rh", "Sc", "Sc", "Sc", "Sc", "Sc", "Rh", "Rh", "Rh", "Rh", "Rh", "Sc", "Sc", "Sc", "Sc", "Sc"], "cartesian_positions_angstrom": [[-9.74, -9.739, -15.883], [-5.837, -7.513, -15.827], [-1.927, -0.9, -15.737], [-5.849, -3.062, -15.62], [-1.931, -5.312, -15.635], [-7.046, -9.725, -14.897], [-7.165, -5.355, -14.825], [-3.298, -7.529, -14.709], [-7.217, -0.816, -14.658], [-3.228, -3.133, -14.433], [-8.522, -7.658, -13.965], [-4.655, -0.63, -13.892], [-4.636, -5.415, -13.853], [-8.426, -3.147, -13.858], [-9.861, -9.762, -13.546], [-6.075, -7.565, -13.287], [-2.019, -0.56, -13.212], [-6.03, -3.312, -12.725], [-9.324, -5.448, -12.536], [-4.436, -9.553, -12.095], [-9.891, -8.033, -11.892], [-7.609, -9.576, -11.907], [-7.623, -1.271, -11.804], [-1.774, -2.755, -11.792], [-3.964, -1.566, -11.8], [-4.093, -6.683, -11.757], [-3.773, -3.962, -11.498], [-7.81, -5.64, -10.106], [-5.944, -4.05, -9.917], [-9.809, -9.632, -9.874], [-3.953, -0.166, -9.8], [-5.924, -9.722, -9.779], [-7.848, -0.019, -9.747], [-1.887, -4.212, -9.677], [-4.025, -5.501, -9.633], [-7.827, -6.859, -7.976], [-5.896, -2.835, -7.869], [-5.926, -8.336, -7.844], [-9.75, -8.298, -7.867], [-1.954, -2.738, -7.823], [-7.805, -1.395, -7.79], [-3.967, -1.435, -7.782], [-3.923, -7.006, -7.801], [-7.841, -5.566, -5.922], [-3.92, -5.549, -5.883], [-3.927, 0.007, -5.87], [0.005, 0.028, -5.87], [-9.79, -9.685, -5.894], [-5.894, -9.698, -5.876], [-5.891, -4.174, -5.88], [-1.951, -4.161, -5.88], [-5.881, -2.772, -3.921], [-1.96, -2.772, -3.921], [-5.881, -8.317, -3.921], [-9.802, -8.317, -3.921], [-7.841, -6.931, -3.921], [-3.921, -6.931, -3.921], [-3.921, -1.386, -3.921], [-7.841, -1.386, -3.921], [-3.921, 0.0, -1.96], [0.0, 0.0, -1.96], [-3.921, -5.545, -1.96], [-7.841, -5.545, -1.96], [-5.881, -4.158, -1.96], [-1.96, -4.158, -1.96], [-5.881, -9.703, -1.96], [-9.802, -9.703, -1.96], [-5.881, -8.317, 0.0], [-9.802, -8.317, 0.0], [-1.96, -2.772, 0.0], [-5.881, -2.772, 0.0], [-3.921, -1.386, 0.0], [-7.841, -1.386, 0.0], [-3.921, -6.931, 0.0], [-7.841, -6.931, 0.0], [-3.921, -5.545, 1.96], [-7.841, -5.545, 1.96], [0.0, 0.0, 1.96], [-3.921, 0.0, 1.96], [-5.881, -9.703, 1.96], [-9.802, -9.703, 1.96], [-1.96, -4.158, 1.96], [-5.881, -4.158, 1.96], [-1.96, -2.772, 3.921], [-5.881, -2.772, 3.921], [-9.802, -8.317, 3.921], [-5.881, -8.317, 3.921], [-3.921, -6.931, 3.921], [-7.841, -6.931, 3.921], [-7.841, -1.386, 3.921], [-3.921, -1.386, 3.921], [-0.002, -0.004, 5.876], [-3.931, -0.011, 5.88], [-7.852, -5.531, 5.874], [-3.926, -5.531, 5.863], [-1.97, -4.147, 5.899], [-5.889, -4.15, 5.892], [-9.803, -9.7, 5.893], [-5.889, -9.715, 5.872], [-3.925, -6.932, 7.794], [-7.871, -1.394, 7.827], [-3.933, -1.391, 7.846], [-7.838, -6.922, 7.821], [-5.887, -8.304, 7.808], [-9.805, -8.302, 7.855], [-5.904, -2.776, 7.871], [-1.974, -2.779, 7.886], [-3.959, 0.045, 9.764], [-3.895, -5.533, 9.728], [-0.068, -0.036, 9.78], [-5.912, -9.666, 9.766], [-9.884, -9.733, 9.785], [-7.852, -5.563, 9.804], [-5.86, -4.137, 9.874], [-1.95, -4.13, 9.896], [-8.029, -7.062, 11.616], [-3.863, -1.338, 11.676], [-3.84, -6.924, 11.658], [-5.922, -8.274, 11.76], [-7.56, -1.013, 11.906], [-5.896, -2.757, 11.891], [-9.861, -8.699, 12.042], [-1.932, -3.274, 12.176], [-6.015, -5.354, 12.727], [-1.844, -1.236, 13.266], [-3.379, -4.925, 13.246], [-7.74, -3.321, 13.518], [-8.824, -5.609, 13.551], [-5.567, -9.823, 13.571], [-7.782, -11.01, 13.633], [-7.894, -8.443, 14.161], [-4.214, -2.553, 14.238], [-7.148, -0.069, 14.379], [-3.339, -7.273, 14.547], [-7.064, -4.816, 15.24], [-4.617, -4.908, 15.364], [-1.015, -2.173, 15.457], [-4.933, -0.233, 15.695], [-4.695, -9.038, 15.73], [-8.608, -6.724, 15.824], [-2.37, -0.001, 16.233], [-2.133, -4.62, 16.416], [-6.006, -6.964, 16.556], [-6.218, -2.478, 16.54], [-9.955, -9.116, 16.66], [-3.513, -2.454, 17.293], [-7.477, -0.263, 17.391], [-3.406, -6.875, 17.483], [-7.408, -9.066, 17.539], [-7.346, -4.689, 17.609], [-4.735, -4.675, 18.375], [-8.787, -2.426, 18.354], [-4.776, -0.28, 18.424], [-4.789, -9.121, 18.45], [-8.691, -6.864, 18.513], [-6.106, -2.491, 19.331], [-2.196, -0.245, 19.3], [-10.016, -9.113, 19.376], [-6.06, -6.873, 19.4], [-2.157, -4.658, 19.35], [-3.492, -6.867, 20.319], [-7.398, -4.653, 20.382], [-3.485, -2.486, 20.256], [-7.405, -0.281, 20.211], [-7.382, -9.106, 20.281], [-4.777, -4.676, 21.285], [-8.718, -2.46, 21.235], [-4.782, -0.259, 21.195], [-4.797, -9.117, 21.258], [-8.699, -6.878, 21.263], [-10.059, -9.104, 22.114], [-6.054, -6.848, 22.231], [-2.203, -4.677, 22.22], [-6.091, -2.507, 22.191], [-2.154, -0.264, 22.117]]}}, {"contact_face": "(100)", "contact_strains_percent": [-0.3, -6.0], "area_angstrom2": 87.0, "formula": "Ge56Rh45Sc38Si56", "electron_barrier_eV": 0.5, "hole_barrier_eV": 0.53, "interface_energy_J_per_m2": 0.31, "k_mesh": [4, 4, 1], "largest_force_eV_per_angstrom": 0.08, "relaxation_settled": true, "thickest_mixed_layer_angstrom": 0.7, "contact_atoms": 83, "contact_atoms_over_3.6_angstrom_from_the_semiconductors": 47, "structure_from_the_learned_potential": {"lattice_angstrom": [[7.841, 5.545, 0.0], [-7.841, 5.545, 0.0], [-4.65, -0.933, 42.134]], "species": ["Sc", "Sc", "Sc", "Sc", "Sc", "Sc", "Sc", "Sc", "Sc", "Rh", "Rh", "Rh", "Rh", "Rh", "Rh", "Rh", "Rh", "Rh", "Si", "Ge", "Si", "Si", "Si", "Ge", "Ge", "Ge", "Sc", "Ge", "Si", "Ge", "Si", "Ge", "Ge", "Si", "Si", "Si", "Ge", "Si", "Si", "Ge", "Si", "Ge", "Ge", "Si", "Si", "Si", "Si", "Ge", "Ge", "Ge", "Ge", "Si", "Si", "Si", "Si", "Ge", "Ge", "Ge", "Ge", "Si", "Si", "Si", "Si", "Ge", "Ge", "Ge", "Ge", "Si", "Si", "Si", "Si", "Ge", "Ge", "Ge", "Ge", "Si", "Si", "Si", "Si", "Ge", "Ge", "Ge", "Ge", "Si", "Si", "Si", "Si", "Ge", "Ge", "Ge", "Ge", "Si", "Si", "Si", "Si", "Ge", "Ge", "Ge", "Ge", "Ge", "Ge", "Si", "Ge", "Si", "Si", "Ge", "Si", "Ge", "Si", "Si", "Ge", "Ge", "Si", "Si", "Ge", "Si", "Si", "Ge", "Ge", "Ge", "Si", "Si", "Ge", "Sc", "Ge", "Ge", "Ge", "Si", "Si", "Si", "Ge", "Si", "Rh", "Rh", "Rh", "Rh", "Rh", "Rh", "Rh", "Rh", "Rh", "Sc", "Sc", "Sc", "Sc", "Sc", "Sc", "Sc", "Sc", "Sc", "Rh", "Rh", "Rh", "Rh", "Rh", "Rh", "Rh", "Rh", "Rh", "Sc", "Sc", "Sc", "Sc", "Sc", "Sc", "Sc", "Sc", "Sc", "Rh", "Rh", "Rh", "Rh", "Rh", "Rh", "Rh", "Rh", "Rh", "Sc", "Sc", "Sc", "Sc", "Sc", "Sc", "Sc", "Sc", "Sc", "Rh", "Rh", "Rh", "Rh", "Rh", "Rh", "Rh", "Rh", "Rh"], "cartesian_positions_angstrom": [[5.171, 6.505, -15.213], [1.707, 1.558, -15.166], [0.788, 5.861, -15.163], [-1.84, 7.731, -15.159], [2.51, 8.31, -15.136], [-0.056, 10.158, -15.126], [-3.617, 5.26, -15.12], [3.453, 4.029, -15.125], [-0.955, 3.417, -14.962], [-0.25, 1.161, -13.375], [-1.669, 5.717, -13.365], [3.195, 6.117, -13.314], [1.521, 3.617, -13.288], [-3.413, 3.171, -13.283], [5.677, 4.429, -13.23], [-4.005, 7.444, -13.22], [-5.803, 4.851, -13.203], [0.115, 8.066, -13.194], [5.41, 6.761, -12.446], [0.609, 5.699, -12.387], [2.316, 8.086, -12.193], [1.729, 1.569, -12.134], [-1.959, 7.805, -12.064], [-3.648, 5.184, -11.975], [-0.061, 10.175, -11.897], [3.584, 4.114, -11.886], [-0.882, 3.416, -11.694], [2.07, 7.073, -9.885], [0.05, 5.69, -9.904], [5.829, 6.79, -9.89], [3.828, 5.416, -9.804], [-1.916, 7.08, -9.748], [-5.942, 6.846, -9.745], [-3.856, 5.671, -9.676], [-0.039, 10.995, -9.66], [-1.964, 2.75, -7.954], [0.004, 4.181, -7.95], [1.935, 2.776, -7.865], [2.002, 8.322, -7.845], [-3.889, 4.156, -7.833], [-1.959, 8.357, -7.769], [3.894, 4.142, -7.797], [0.02, 9.651, -7.734], [-3.916, 5.546, -5.876], [0.004, 0.021, -5.852], [-0.003, 5.525, -5.921], [3.923, 5.558, -5.871], [1.963, 6.926, -5.891], [-1.957, 6.916, -5.865], [5.89, 6.955, -5.921], [-5.881, 6.939, -5.889], [-1.96, 8.317, -3.921], [1.96, 2.772, -3.921], [1.96, 8.317, -3.921], [-1.96, 2.772, -3.921], [-3.921, 4.158, -3.921], [0.0, 9.703, -3.921], [0.0, 4.158, -3.921], [3.921, 4.158, -3.921], [0.0, 0.0, -1.96], [3.921, 5.545, -1.96], [-3.921, 5.545, -1.96], [0.0, 5.545, -1.96], [-1.96, 6.931, -1.96], [-5.881, 6.931, -1.96], [1.96, 6.931, -1.96], [5.881, 6.931, -1.96], [1.96, 2.772, 0.0], [-1.96, 2.772, 0.0], [-1.96, 8.317, 0.0], [1.96, 8.317, 0.0], [0.0, 9.703, 0.0], [3.921, 4.158, 0.0], [-3.921, 4.158, 0.0], [0.0, 4.158, 0.0], [3.921, 5.545, 1.96], [0.0, 5.545, 1.96], [-7.841, 5.545, 1.96], [-3.921, 5.545, 1.96], [-5.881, 6.931, 1.96], [5.881, 6.931, 1.96], [-1.96, 6.931, 1.96], [1.96, 6.931, 1.96], [-1.96, 2.772, 3.921], [1.96, 8.317, 3.921], [1.96, 2.772, 3.921], [-1.96, 8.317, 3.921], [3.921, 4.158, 3.921], [0.0, 4.158, 3.921], [0.0, 9.703, 3.921], [-3.921, 4.158, 3.921], [-0.01, 5.536, 5.883], [-3.922, 5.541, 5.876], [3.917, 5.538, 5.906], [0.001, 0.002, 5.89], [5.878, 6.931, 5.905], [1.954, 6.922, 5.879], [-5.876, 6.932, 5.883], [-1.964, 6.928, 5.865], [-3.926, 4.147, 7.831], [-0.005, 4.14, 7.844], [-1.965, 8.331, 7.805], [-0.004, 9.703, 7.855], [1.963, 8.311, 7.834], [1.953, 2.77, 7.849], [3.918, 4.168, 7.898], [-1.975, 2.751, 7.897], [-1.956, 6.872, 9.684], [-3.939, 5.583, 9.744], [0.034, 5.558, 9.771], [-5.93, 6.908, 9.792], [1.99, 6.924, 9.793], [-0.041, 11.078, 9.837], [3.908, 5.508, 9.933], [5.872, 6.942, 9.922], [-2.005, 8.19, 11.63], [2.016, 8.433, 11.642], [-3.887, 4.299, 11.721], [-0.074, 9.602, 11.718], [0.094, 4.319, 11.798], [1.84, 2.652, 11.8], [-1.914, 2.93, 11.84], [3.86, 3.988, 11.864], [4.87, 6.074, 13.68], [-2.009, 7.315, 13.855], [1.579, 1.446, 13.946], [2.214, 7.952, 13.945], [0.347, 5.445, 14.03], [-3.874, 4.969, 14.06], [-0.265, 9.868, 14.109], [-1.47, 2.818, 14.288], [3.309, 3.886, 14.448], [0.061, 7.654, 15.175], [-5.974, 4.71, 15.178], [-4.083, 7.115, 15.191], [-1.754, 5.169, 15.197], [2.405, 5.903, 15.246], [-0.511, 0.805, 15.259], [-2.288, 9.432, 15.316], [0.854, 3.48, 15.31], [-3.681, 2.903, 15.374], [4.864, 6.151, 16.943], [1.419, 1.246, 17.071], [-2.079, 7.379, 17.103], [2.192, 8.023, 17.1], [0.479, 5.537, 17.124], [-3.869, 4.952, 17.129], [-1.26, 3.06, 17.124], [-0.325, 9.863, 17.127], [3.126, 3.713, 17.19], [-0.807, 0.929, 18.694], [0.938, 3.386, 18.738], [2.689, 5.86, 18.706], [-6.028, 4.635, 18.76], [-4.282, 7.096, 18.75], [5.304, 4.019, 18.706], [-3.428, 2.759, 18.686], [-1.68, 5.233, 18.75], [0.065, 7.701, 18.767], [1.372, 1.239, 20.402], [3.122, 3.708, 20.418], [4.862, 6.166, 20.361], [-3.85, 4.924, 20.41], [-2.109, 7.4, 20.411], [-0.371, 9.869, 20.411], [-1.245, 3.074, 20.399], [0.509, 5.542, 20.411], [2.253, 8.007, 20.408], [-0.809, 0.93, 22.05], [0.937, 3.393, 22.051], [2.686, 5.864, 22.059], [-6.03, 4.619, 22.058], [-4.288, 7.088, 22.051], [5.296, 4.016, 22.048], [-3.421, 2.772, 22.046], [-1.674, 5.238, 22.051], [0.074, 7.707, 22.056], [1.378, 1.228, 23.689], [3.119, 3.706, 23.698], [4.855, 6.174, 23.691], [-3.858, 4.924, 23.7], [-2.107, 7.393, 23.694], [-0.362, 9.856, 23.703], [-1.245, 3.09, 23.696], [0.51, 5.558, 23.69], [2.248, 8.017, 23.747], [-0.801, 0.935, 25.34], [0.948, 3.398, 25.342], [2.696, 5.876, 25.4], [-6.034, 4.612, 25.418], [-4.292, 7.079, 25.361], [5.29, 3.999, 25.345], [-3.428, 2.791, 25.415], [-1.684, 5.244, 25.362], [0.068, 7.716, 25.398]]}, "structure_relaxed_in_r2scan": {"lattice_angstrom": [[7.841, 5.545, 0.0], [-7.841, 5.545, 0.0], [-4.645, -0.934, 42.107]], "species": ["Sc", "Sc", "Sc", "Sc", "Sc", "Sc", "Sc", "Sc", "Sc", "Rh", "Rh", "Rh", "Rh", "Rh", "Rh", "Rh", "Rh", "Rh", "Si", "Ge", "Si", "Si", "Si", "Ge", "Ge", "Ge", "Sc", "Ge", "Si", "Ge", "Si", "Ge", "Ge", "Si", "Si", "Si", "Ge", "Si", "Si", "Ge", "Si", "Ge", "Ge", "Si", "Si", "Si", "Si", "Ge", "Ge", "Ge", "Ge", "Si", "Si", "Si", "Si", "Ge", "Ge", "Ge", "Ge", "Si", "Si", "Si", "Si", "Ge", "Ge", "Ge", "Ge", "Si", "Si", "Si", "Si", "Ge", "Ge", "Ge", "Ge", "Si", "Si", "Si", "Si", "Ge", "Ge", "Ge", "Ge", "Si", "Si", "Si", "Si", "Ge", "Ge", "Ge", "Ge", "Si", "Si", "Si", "Si", "Ge", "Ge", "Ge", "Ge", "Ge", "Ge", "Si", "Ge", "Si", "Si", "Ge", "Si", "Ge", "Si", "Si", "Ge", "Ge", "Si", "Si", "Ge", "Si", "Si", "Ge", "Ge", "Ge", "Si", "Si", "Ge", "Sc", "Ge", "Ge", "Ge", "Si", "Si", "Si", "Ge", "Si", "Rh", "Rh", "Rh", "Rh", "Rh", "Rh", "Rh", "Rh", "Rh", "Sc", "Sc", "Sc", "Sc", "Sc", "Sc", "Sc", "Sc", "Sc", "Rh", "Rh", "Rh", "Rh", "Rh", "Rh", "Rh", "Rh", "Rh", "Sc", "Sc", "Sc", "Sc", "Sc", "Sc", "Sc", "Sc", "Sc", "Rh", "Rh", "Rh", "Rh", "Rh", "Rh", "Rh", "Rh", "Rh", "Sc", "Sc", "Sc", "Sc", "Sc", "Sc", "Sc", "Sc", "Sc", "Rh", "Rh", "Rh", "Rh", "Rh", "Rh", "Rh", "Rh", "Rh"], "cartesian_positions_angstrom": [[5.168, 6.526, -15.164], [1.7, 1.567, -15.146], [0.779, 5.849, -15.107], [-1.841, 7.719, -15.136], [2.505, 8.294, -15.108], [-0.062, 10.164, -15.113], [-3.604, 5.234, -15.098], [3.445, 4.038, -15.106], [-0.951, 3.408, -14.929], [-0.235, 1.162, -13.344], [-1.686, 5.704, -13.323], [3.184, 6.109, -13.275], [1.538, 3.626, -13.251], [-3.437, 3.172, -13.226], [5.672, 4.424, -13.267], [-4.008, 7.433, -13.25], [-5.797, 4.875, -13.234], [0.092, 8.027, -13.183], [5.402, 6.746, -12.409], [0.602, 5.691, -12.337], [2.314, 8.135, -12.177], [1.745, 1.566, -12.104], [-1.976, 7.827, -12.041], [-3.681, 5.204, -11.962], [-0.054, 10.151, -11.911], [3.593, 4.069, -11.873], [-0.913, 3.392, -11.714], [2.095, 7.109, -9.889], [0.074, 5.732, -9.881], [5.824, 6.773, -9.882], [3.822, 5.401, -9.812], [-1.913, 7.084, -9.743], [-5.943, 6.843, -9.722], [-3.859, 5.679, -9.652], [-0.038, 10.988, -9.665], [-1.961, 2.754, -7.952], [0.014, 4.183, -7.958], [1.939, 2.779, -7.852], [2.001, 8.334, -7.825], [-3.884, 4.155, -7.827], [-1.962, 8.358, -7.758], [3.894, 4.146, -7.792], [0.012, 9.652, -7.733], [-3.916, 5.545, -5.872], [0.011, 0.017, -5.853], [-0.007, 5.533, -5.92], [3.925, 5.558, -5.868], [1.963, 6.924, -5.886], [-1.963, 6.916, -5.862], [5.895, 6.948, -5.92], [-5.881, 6.938, -5.885], [-1.96, 8.317, -3.921], [1.96, 2.772, -3.921], [1.96, 8.317, -3.921], [-1.96, 2.772, -3.921], [-3.921, 4.158, -3.921], [0.0, 9.703, -3.921], [0.0, 4.158, -3.921], [3.921, 4.158, -3.921], [0.0, 0.0, -1.96], [3.921, 5.545, -1.96], [-3.921, 5.545, -1.96], [0.0, 5.545, -1.96], [-1.96, 6.931, -1.96], [-5.881, 6.931, -1.96], [1.96, 6.931, -1.96], [5.881, 6.931, -1.96], [1.96, 2.772, 0.0], [-1.96, 2.772, 0.0], [-1.96, 8.317, 0.0], [1.96, 8.317, 0.0], [0.0, 9.703, 0.0], [3.921, 4.158, 0.0], [-3.921, 4.158, 0.0], [0.0, 4.158, 0.0], [3.921, 5.545, 1.96], [0.0, 5.545, 1.96], [-7.841, 5.545, 1.96], [-3.921, 5.545, 1.96], [-5.881, 6.931, 1.96], [5.881, 6.931, 1.96], [-1.96, 6.931, 1.96], [1.96, 6.931, 1.96], [-1.96, 2.772, 3.921], [1.96, 8.317, 3.921], [1.96, 2.772, 3.921], [-1.96, 8.317, 3.921], [3.921, 4.158, 3.921], [0.0, 4.158, 3.921], [0.0, 9.703, 3.921], [-3.921, 4.158, 3.921], [-0.01, 5.537, 5.881], [-3.92, 5.543, 5.875], [3.917, 5.541, 5.907], [0.002, 0.005, 5.888], [5.877, 6.934, 5.909], [1.952, 6.924, 5.88], [-5.876, 6.935, 5.883], [-1.965, 6.93, 5.866], [-3.936, 4.151, 7.828], [-0.005, 4.143, 7.839], [-1.956, 8.33, 7.807], [-0.006, 9.71, 7.851], [1.959, 8.316, 7.832], [1.957, 2.776, 7.847], [3.926, 4.165, 7.896], [-1.98, 2.764, 7.899], [-1.96, 6.88, 9.688], [-3.936, 5.586, 9.735], [0.034, 5.568, 9.757], [-5.926, 6.913, 9.785], [1.991, 6.928, 9.789], [-0.038, 11.086, 9.827], [3.905, 5.513, 9.928], [5.879, 6.947, 9.929], [-2.006, 8.19, 11.641], [2.016, 8.44, 11.628], [-3.882, 4.305, 11.717], [-0.073, 9.6, 11.696], [0.113, 4.358, 11.811], [1.831, 2.639, 11.808], [-1.893, 2.97, 11.823], [3.85, 3.982, 11.87], [4.846, 6.071, 13.711], [-1.989, 7.286, 13.865], [1.589, 1.405, 13.944], [2.19, 7.95, 13.937], [0.334, 5.483, 14.026], [-3.877, 4.983, 14.046], [-0.236, 9.854, 14.079], [-1.47, 2.811, 14.263], [3.299, 3.86, 14.418], [0.068, 7.675, 15.218], [-5.974, 4.685, 15.196], [-4.063, 7.121, 15.194], [-1.758, 5.149, 15.219], [2.385, 5.89, 15.213], [-0.486, 0.795, 15.202], [-2.267, 9.44, 15.277], [0.848, 3.481, 15.283], [-3.698, 2.899, 15.337], [4.87, 6.144, 16.916], [1.423, 1.26, 17.044], [-2.082, 7.392, 17.095], [2.208, 8.004, 17.091], [0.474, 5.523, 17.105], [-3.861, 4.94, 17.112], [-1.263, 3.036, 17.085], [-0.331, 9.883, 17.102], [3.131, 3.729, 17.145], [-0.802, 0.93, 18.698], [0.941, 3.384, 18.72], [2.688, 5.859, 18.707], [-6.024, 4.632, 18.735], [-4.282, 7.098, 18.729], [5.305, 4.016, 18.706], [-3.421, 2.759, 18.696], [-1.676, 5.228, 18.726], [0.067, 7.703, 18.74], [1.376, 1.238, 20.377], [3.122, 3.706, 20.397], [4.864, 6.164, 20.338], [-3.849, 4.927, 20.394], [-2.107, 7.399, 20.393], [-0.367, 9.867, 20.391], [-1.24, 3.075, 20.381], [0.508, 5.544, 20.39], [2.25, 8.01, 20.401], [-0.802, 0.927, 22.042], [0.94, 3.393, 22.046], [2.688, 5.864, 22.045], [-6.029, 4.62, 22.046], [-4.287, 7.087, 22.042], [5.299, 4.012, 22.044], [-3.419, 2.771, 22.041], [-1.673, 5.235, 22.04], [0.073, 7.707, 22.043], [1.377, 1.23, 23.689], [3.12, 3.702, 23.697], [4.86, 6.169, 23.68], [-3.856, 4.926, 23.704], [-2.107, 7.392, 23.699], [-0.364, 9.856, 23.704], [-1.24, 3.086, 23.697], [0.508, 5.556, 23.69], [2.248, 8.014, 23.751], [-0.798, 0.93, 25.343], [0.947, 3.401, 25.352], [2.695, 5.869, 25.379], [-6.028, 4.611, 25.398], [-4.289, 7.075, 25.356], [5.293, 3.998, 25.35], [-3.423, 2.786, 25.39], [-1.683, 5.239, 25.358], [0.072, 7.711, 25.38]]}}], "notes_on_the_results": {"notes": ["the chemical potentials given are in the middle of the range that the two crystals allow; the search could add or remove atoms at those, as if from a reservoir, and the interface energy includes what that gained; had the two crystals been their only source, with pure elements left over, the same cells would give about 0.8 J/m², or less if those elements reacted in turn", "in 2 of its 3 cells the two crystals have mixed, so the interface isn't abrupt: the barrier there is that of the mixed layer found, and not of the contact's own crystal and face, and the interface energy includes the heat of that reaction, as far as this thin cell and short search let it go"]}, "run_times": ["structure search with the learned potential PET-MAD, 4 runs (85 to 195 atoms): 364 to 901 s each on 16 vCPUs (AMD EPYC, Intel Xeon).", "r²SCAN relaxation in our DFT code, 3 runs (85 to 195 atoms): 82 to 291 s each on 16 vCPUs (AMD EPYC, Intel Xeon).", "r²SCAN single point in our DFT code (85 atoms): 258 s on 16 vCPUs (AMD EPYC).", "r²SCAN single point in our DFT code (175 atoms): 270 s on 16 vCPUs (AMD EPYC).", "r²SCAN single point in our DFT code (195 atoms): 276 s on 60 vCPUs (AMD EPYC)."]}